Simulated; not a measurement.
{"material": "amorphous B₇₈H₂₂ at 1.967 g/cm³", "family": "covalent amorphous films", "design": {"base": "B", "second": "H", "second_percent": 22, "third": null, "third_percent": 0, "fourth": null, "fourth_percent": 0, "packing": 90}, "nominal_atomic_percent": {"B": 78.0, "H": 22.0}, "method": "One cell of this glass, which learned potentials quenched from the melt and DFT then relaxed. One cell's values scatter about the glass's. Springs hindered gas molecules from forming while it was hot, and where there is Si they also hinder any O from bonding to C or H. The density is an input. So fast a quench leaves far more dangling bonds than a real film has, and the composition may really crystallise or unmix. VASP then calculated the cells in r²SCAN+rVV10 at one k-point, without spin. A cell counts as relaxed if no force is over 0.15 eV/Å. A learned potential proposes how the ions follow a strain or a field, and directions in which it slides are pinned. That can leave one cell's modulus a fifth too high. The moduli are Voigt's averages, an upper bound. Neighbours are counted within 0.4 Å of the sum of their covalent radii but not across four-membered rings, and their means are over the atoms other than hydrogen. The mean bond length averages each kind of bond's median, and leaves out bonds to hydrogen. The formation energy is from the elements' crystals and molecules, whose runs had their own cutoff and k-meshes, with no correction. The electrons' responses are plain r²SCAN's. The spectrum is of independent electrons on a finer mesh, with the empty bands raised by HSE06's shift. The index is at 633 nm, from ε∞ in a finite field, with that spectrum's dispersion. A defect's absorption can pull a cell's index below √ε∞.", "check_against_measurements": {"summary": "Against measurements on deposited films, at their measured densities, this method's mean error, and its root-mean-square error in a change, were: Young's modulus 15% high and 31% (9 cases, and 4 with no value); index 31% high and 76% (10 cases, and 7 with no value); dielectric constant κ 4% low and 23% (13 cases, and 1 with no value). Over amorphous materials of all sorts, they were 1% high and 2% for 50 bond lengths, and 1% high and 13% for 53 coordination numbers. The index did no better than predicting no change. No formation energy or thermal conductivity was compared.", "properties": {"Young's modulus": {"bar": "missed, with an error in a change of 31%, against a bar of 22% and 143% for predicting no change", "least_change_taken_as_resolved": "37%"}, "dielectric constant κ": {"bar": "missed, with an error in a change of 23%, against a bar of 15% and 40% for predicting no change", "least_change_taken_as_resolved": "27%"}, "mean bond length": {"bar": "missed, with an error in a change of 2.7% among films, against a bar of 2% and 22% for predicting no change", "least_change_taken_as_resolved": "4%"}, "mean coordination number": {"bar": "missed, with an error in a change of 13% (15% among films), against a bar of 10% and 69% for predicting no change", "least_change_taken_as_resolved": "17%"}}, "failed": {"refractive index": "an error in a change of 76%, against a bar of 3.5% and 18% for predicting no change"}}, "caution": "Some of these results are doubtful; see the notes after them.", "atoms_in_the_cell": {"B": 92, "H": 26}, "density_g_per_cm3": 1.967, "youngs_modulus_gpa": 241.335, "mean_coordination": 6.087, "mean_bond_length_angstrom": 1.785, "formation_energy_ev_per_atom": 0.086, "pressure_gpa": 0.384, "bulk_modulus_gpa": 125.32, "shear_modulus_gpa": 102.344, "hse06_gap_between_levels_at_gamma_ev": 1.058, "failures": ["It gave no response to a field. Its ε∞ was very uneven or far too large, as a level in the gap can make it, and is left out."], "structure_from_the_learned_potential": {"cubic_cell_side_angstrom": 9.516, "positions_angstrom": {"B": [[1.769, 1.19, 3.928], [4.622, 2.749, 5.458], [6.565, 7.538, 2.107], [0.626, 0.285, 2.762], [3.808, 5.069, 0.518], [2.002, 7.211, 4.004], [9.226, 8.285, 2.847], [4.899, 4.158, 3.036], [1.978, 1.07, 0.195], [7.402, 2.363, 2.263], [8.394, 7.709, 8.243], [4.44, 0.934, 7.784], [2.424, 2.608, 3.228], [5.539, 1.132, 5.063], [7.529, 6.003, 2.05], [0.786, 4.164, 3.357], [6.89, 1.02, 6.3], [5.706, 7.023, 8.778], [2.491, 5.805, 3.206], [3.868, 5.121, 3.968], [2.291, 4.206, 0.376], [4.016, 5.784, 2.222], [7.196, 2.941, 7.011], [1.38, 8.148, 2.709], [5.554, 0.334, 3.568], [3.976, 2.593, 2.259], [8.927, 2.444, 1.456], [2.441, 8.138, 5.401], [2.379, 2.543, 1.305], [2.376, 5.829, 1.331], [6.477, 2.548, 5.301], [3.731, 2.432, 7.034], [0.947, 1.209, 5.518], [9.515, 1.347, 4.054], [5.302, 0.025, 6.367], [9.342, 7.178, 0.116], [9.08, 3.966, 0.545], [5.655, 8.084, 3.532], [7.46, 3.261, 0.751], [0.763, 1.314, 1.339], [8.933, 2.706, 3.274], [5.619, 8.08, 0.67], [7.707, 3.807, 5.516], [4.838, 4.131, 1.498], [8.369, 7.671, 1.571], [5.792, 1.363, 8.902], [0.923, 7.294, 5.392], [1.597, 7.05, 9.308], [8.958, 5.797, 1.138], [8.552, 9.497, 3.737], [1.815, 7.628, 1.21], [8.37, 8.669, 0.138], [5.876, 4.152, 7.982], [7.363, 5.132, 3.495], [8.691, 4.232, 4.204], [5.599, 0.45, 0.761], [9.037, 0.264, 5.314], [0.854, 5.0, 1.811], [2.331, 4.234, 4.239], [7.032, 6.835, 7.699], [6.571, 4.148, 2.081], [8.911, 8.102, 4.782], [4.164, 8.952, 2.959], [7.553, 4.998, 0.616], [2.524, 0.377, 5.293], [1.062, 9.035, 6.12], [4.78, 7.391, 2.129], [3.839, 3.336, 4.068], [6.512, 0.931, 2.175], [6.58, 2.838, 8.864], [7.021, 8.968, 1.218], [6.607, 5.537, 8.768], [0.325, 7.03, 3.791], [9.101, 5.649, 3.177], [7.299, 3.322, 3.726], [2.658, 8.923, 3.768], [8.348, 5.982, 8.492], [4.2, 8.966, 1.172], [6.794, 8.376, 8.539], [6.013, 3.94, 6.243], [0.842, 3.267, 1.854], [3.797, 3.264, 0.452], [3.976, 1.086, 5.998], [4.897, 5.585, 8.894], [4.73, 0.972, 2.186], [6.226, 0.218, 7.761], [2.591, 8.849, 0.335], [7.031, 9.091, 3.071], [7.3, 1.536, 7.971], [3.386, 0.314, 8.942], [4.461, 3.997, 7.021], [4.711, 2.806, 8.574]], "H": [[0.928, 2.11, 6.295], [0.757, 6.415, 6.179], [7.993, 0.373, 6.078], [6.659, 4.882, 5.69], [2.008, 4.28, 5.387], [8.343, 3.444, 6.786], [4.635, 6.755, 8.076], [6.824, 6.748, 6.537], [9.494, 3.787, 8.979], [5.159, 8.404, 6.11], [9.064, 0.11, 0.063], [9.003, 5.277, 7.815], [3.655, 4.867, 6.923], [6.738, 5.799, 4.24], [2.019, 6.673, 8.28], [2.938, 8.641, 8.575], [3.279, 7.7, 6.126], [1.784, 4.233, 8.829], [1.023, 9.019, 7.298], [8.4, 1.28, 8.308], [2.571, 2.608, 7.183], [8.995, 8.146, 7.348], [7.937, 7.6, 5.225], [1.532, 1.452, 8.66], [5.633, 7.439, 4.523], [4.273, 5.79, 4.859]]}}, "structure_relaxed_by_dft": {"cubic_cell_side_angstrom": 9.516, "positions_angstrom": {"B": [[1.749, 1.177, 3.867], [4.62, 2.752, 5.462], [6.564, 7.548, 2.085], [0.599, 0.252, 2.75], [3.792, 5.102, 0.527], [2.024, 7.205, 4.018], [9.236, 8.253, 2.819], [4.83, 4.202, 3.01], [2.127, 1.038, 0.386], [7.367, 2.402, 2.284], [8.42, 7.685, 8.196], [4.449, 0.839, 7.735], [2.36, 2.649, 3.219], [5.547, 1.156, 5.046], [7.516, 5.981, 2.029], [0.873, 4.181, 3.337], [6.864, 1.027, 6.274], [5.744, 7.072, 8.773], [2.427, 5.775, 3.213], [3.848, 5.146, 3.987], [2.271, 4.205, 0.38], [4.007, 5.811, 2.23], [7.174, 2.975, 7.059], [1.393, 8.144, 2.713], [5.56, 0.357, 3.555], [3.989, 2.592, 2.233], [8.966, 2.489, 1.512], [2.453, 8.124, 5.419], [2.401, 2.544, 1.278], [2.36, 5.832, 1.33], [6.461, 2.58, 5.296], [3.73, 2.385, 7.057], [0.946, 1.199, 5.483], [9.512, 1.332, 4.021], [5.3, 9.507, 6.318], [9.336, 7.154, 0.103], [9.046, 3.989, 0.511], [5.643, 8.098, 3.505], [7.452, 3.245, 0.746], [0.775, 1.387, 1.202], [8.903, 2.689, 3.287], [5.632, 8.109, 0.657], [7.706, 3.901, 5.564], [4.846, 4.136, 1.477], [8.353, 7.683, 1.551], [5.776, 1.351, 8.87], [0.908, 7.324, 5.404], [1.633, 7.08, 9.252], [8.997, 5.773, 1.131], [8.527, 9.464, 3.72], [1.733, 7.579, 1.192], [8.365, 8.654, 0.106], [5.893, 4.147, 7.968], [7.4, 5.156, 3.488], [8.716, 4.239, 4.218], [5.613, 0.453, 0.737], [9.05, 0.231, 5.289], [0.896, 5.056, 1.845], [2.351, 4.228, 4.262], [7.038, 6.827, 7.686], [6.598, 4.153, 2.091], [8.885, 8.082, 4.774], [4.156, 8.955, 2.949], [7.582, 4.987, 0.597], [2.525, 0.378, 5.259], [1.11, 9.06, 6.131], [4.787, 7.403, 2.095], [3.83, 3.337, 4.074], [6.507, 0.951, 2.163], [6.582, 2.804, 8.851], [7.037, 8.968, 1.201], [6.601, 5.556, 8.763], [0.338, 7.032, 3.812], [9.131, 5.651, 3.185], [7.342, 3.335, 3.754], [2.687, 8.882, 3.767], [8.352, 5.959, 8.49], [4.205, 8.988, 1.147], [6.835, 8.396, 8.515], [6.011, 3.932, 6.246], [0.932, 3.289, 1.848], [3.827, 3.305, 0.426], [3.957, 1.068, 5.996], [4.898, 5.676, 8.946], [4.729, 1.001, 2.166], [6.218, 0.224, 7.733], [2.581, 8.751, 0.306], [7.017, 9.104, 3.063], [7.322, 1.526, 7.936], [3.406, 0.261, 8.957], [4.441, 3.922, 7.052], [4.756, 2.846, 8.569]], "H": [[0.9, 2.123, 6.238], [0.741, 6.432, 6.18], [8.005, 0.418, 6.072], [6.777, 4.91, 5.81], [1.997, 4.256, 5.407], [8.329, 3.459, 6.77], [4.614, 6.811, 8.167], [6.759, 6.722, 6.536], [9.469, 3.737, 8.961], [5.225, 8.376, 6.012], [9.084, 0.055, 9.508], [9.0, 5.257, 7.796], [3.664, 4.825, 6.986], [6.734, 5.784, 4.235], [1.972, 6.705, 8.188], [2.867, 8.637, 8.556], [3.265, 7.682, 6.176], [1.776, 4.255, 8.824], [1.091, 9.096, 7.321], [8.433, 1.26, 8.238], [2.567, 2.542, 7.265], [9.052, 8.132, 7.331], [7.888, 7.569, 5.167], [0.874, 1.242, 9.41], [5.625, 7.419, 4.47], [4.306, 5.758, 4.896]]}}, "notes_on_the_results": {"known_limit": "A later test found that the cells of amorphous B₇₈H₂₂ at 1.967 g/cm³ (a packing of 90) have partly unmixed. On average, B is 96% of the atoms in a cell's richer half and 58% in the other, where a random mix would give about 85% and 71%. The means over the cells may therefore depend on their size, and needn't be a uniform film's. "}, "run_times": ["melt and quenches on learned NEPs in LAMMPS, and an anneal on PET-MAD-S 1.6, 6 runs (118 atoms): 4,134 to 8,764 s each on 4 vCPUs (AMD EPYC, Intel Xeon).", "r²SCAN+rVV10 relaxation in VASP, 6 runs (118 atoms): 275 to 1,122 s each on 16 vCPUs (AMD EPYC).", "r²SCAN response to a field in VASP, 3 runs (118 atoms): 437 to 630 s each on 16 vCPUs (AMD EPYC, Intel Xeon).", "r²SCAN+rVV10 force constants in VASP, 2 runs (118 atoms): 513 to 541 s each on 16 vCPUs (AMD EPYC, Intel Xeon).", "r²SCAN+rVV10 elastic constants in VASP, 5 runs (118 atoms): 438 to 604 s each on 16 vCPUs (AMD EPYC, Intel Xeon).", "HSE06 levels in VASP, 4 runs (118 atoms): 40 to 62 s each on 16 vCPUs (AMD EPYC, Intel Xeon).", "r²SCAN optical spectrum in VASP, 4 runs (118 atoms): 149 to 199 s each on 16 vCPUs (AMD EPYC).", "r²SCAN response to a field in VASP, with no result: 1,600 s on 16 vCPUs (AMD EPYC).", "r²SCAN+rVV10 elastic constants in VASP, with no result: 491 s on 16 vCPUs (AMD EPYC).", "r²SCAN+rVV10 force constants in VASP, with no result: 416 s on 16 vCPUs (AMD EPYC)."]}